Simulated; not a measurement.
{"formula": "Zr6ZnGa2", "space_group": "P-62m", "property": "magnetic ground state among collinear orders", "method": {"name": "r²SCAN", "program": "dft", "known_error": "On metals with no moment on V to Ni or in an f shell in our tests, it told rightly whether a magnet has a net moment or is an antiferromagnet in 4 of 7, gave moments to 7 of 18 that have no magnetic order, and made weak magnets' moments several times too large. Its competing phases and elements may have used any of our builds. Put on one zero, their energies agreed within 0.13 meV per atom in nine of ten, but about one magnetic run in fifty ended in another state."}, "notes": ["The moments are spins alone, and a site's is that within a sphere whose radius is about 0.4 of its atom's shortest bond.", "A label such as Zr1 counts that element's sites, in the structure's order."], "caution": "Some of these results are doubtful; see the notes after them.", "structure": {"cell": {"a": 7.612, "c": 3.683}, "sites": [["Zr", "3f", 0.4029, 0, 0], ["Zr", "3g", 0.7348, 0, 0.5], ["Zn", "1a", 0, 0, 0], ["Ga", "2d", "1/3", "2/3", 0.5]], "relaxed_in": "r²SCAN", "starting_structure": "a calculated one from the Alexandria database"}, "values": {"magnetic_order": "antiferromagnetic", "kind_of_order_is_decided_in_this_method": true, "net_moment_μB_per_formula_unit": 0.0, "site_moments_μB": {"Zr1": [0.32, -0.32, 0.29, -0.29]}, "list_of_orders": [{"order": "the ground state's order (spins opposed in all of the Zr1–Zr1 pairs at 3.68 Å and 2/3 at 4.02 Å)", "energy_meV_per_magnetic_atom": -5.4}, {"order": "spins opposed in all of the Zr1–Zr1 pairs at 3.68 Å and none at 4.02 Å", "energy_meV_per_magnetic_atom": -4.4}, {"order": "no moments", "energy_meV_per_magnetic_atom": 0}]}, "ground_state": {"method": "r²SCAN", "program": "dft", "energy_above_hull_meV_per_atom": 54}, "notes_on_the_results": {"notes": ["By their coarse meshes of k-points, the list's energies can be several meV off.", "Spins are opposed in all of the Zr1–Zr1 pairs at 3.68 Å and in 2/3 at 4.02 Å. DFT often gives a metal weak moments that the real one lacks, so this one's may not be real.", "This is the lowest state found from eight collinear starts. The list's distances and energies, per magnetic atom, are from rougher runs with fewer k-points, on the structure relaxed from parallel spins. With the full k-points, and relaxed only where that promised a gain, this state lies 7.3 meV per magnetic atom below the state without moments. Relaxing this order promised next to no gain, so its structure is the one to which the parallel start relaxed. The atoms that count as magnetic here are half of the Zr."]}}